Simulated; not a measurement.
{"formula": "IrSi", "space_group": "Pnma", "property": "relaxed structure and ground state", "method": {"name": "vdW-DF3-opt2", "program": "VASP 6.6.1", "in_general": "The crystal is relaxed with density functional theory in VASP, a plane-wave PAW code, using vdW-DF3-opt2, a nonlocal van der Waals functional, with spin. DFT starts from a learned potential's guess (PET-MAD or PET-OMat) where that lies near the starting structure, and from the starting structure too where the guess goes far. A few collinear magnetic orders are tried wherever a moment survives, and the relaxation keeps the starting symmetry unless such an order lowers it. All this is at 0 K, for perfectly ordered crystals, without zero-point energy, spin–orbit coupling or a Hubbard U. VASP gives the energies, forces and stresses, and our own optimiser moves the atoms and the cell, with the stress corrected for the finite cutoff."}, "structure": {"cell": {"a": 5.551, "b": 3.283, "c": 6.264}, "sites": [["Ir", "4c", 0.003, 0.25, 0.2045], ["Si", "4c", 0.1821, 0.25, 0.5645]], "relaxed_in": "vdW-DF3-opt2", "starting_structure": "a measured one from the Crystallography Open Database", "before_relaxation": {"space_group": "Pnma", "cell": {"a": 5.558, "b": 3.211, "c": 6.273}, "sites": [["Ir", "4c", 0.005, 0.25, 0.2], ["Si", "4c", 0.19, 0.25, 0.57]]}}, "values": {"volume_Å3_per_atom": 14.27, "density_g_per_cm3": 12.82, "formation_energy_eV_per_atom": -0.658, "band_gap_eV": 0.0, "magnetic_order": "none"}, "measured": ["Measured at an unlisted temperature: a = 5.558 Å, b = 3.211 Å and c = 6.273 Å (Korst et al., Journal of Physical Chemistry 61, 1541, 1957; COD 1527672). The relaxed volume is 2.0% larger. In the measured cell, the relaxed fractional coordinates put every atom within 0.06 Å of its measured place."], "notes_on_the_results": {"notes": ["Relaxed IrSi: space group Pnma, 8 atoms in the primitive cell, 14.27 Å³ per atom, 12.82 g/cm³", "Neighbours: Ir has 6 Si at 2.42 to 2.55 Å and 4 Ir (2 at 2.83 and 2 at 3.04 Å). Si has 6 Ir at 2.42 to 2.55 Å and 2 Si at 2.73 Å.", "Formation energy: −0.658 eV per atom, from fcc Ir (space group Fm-3m) and Si (space group Fd-3m).", "Magnetism: no moments. No lower state came from starting with parallel spins.", "Band gap (vdW-DF3-opt2): none, so it is a metal. The density of states at the Fermi level, averaged over about 0.1 eV, is 0.41 per eV per atom."]}, "run_times": {"this_calculation": ["VASP, vdW-DF3-opt2 single point, 4 runs (8 atoms): from 29 s (54 k-points, spin-polarised, light settings) to 53 s (224 k-points, spin-polarised, light settings) on 16 vCPUs, summing to 2.7 min.", "The learned potential PET-OMat, finite-difference Hessian to precondition DFT's relaxation (8 atoms): 11 s on 4 vCPUs (Intel Xeon).", "VASP, vdW-DF3-opt2 relaxation (8 atoms, 168 k-points, 6 steps): 3.0 min on 16 vCPUs (AMD EPYC).", "VASP, vdW-DF3-opt2 single point with band energies (8 atoms, 400 k-points, bands at 198 k-points): 72 s on 16 vCPUs (Intel Xeon).", "Together these used 1.9 vCPU-hours."]}}